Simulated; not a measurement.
{"formula": "GdPdSb2", "space_group": "P4/nmm", "property": "altermagnetism and spin splitting", "method": {"name": "r²SCAN", "program": "dft", "known_error": "Its classing of a given order agreed with a second analysis for all 137 antiferromagnets in our tests, so it is as sure as the calculated order and structure."}, "notes": ["The values leave out spin–orbit coupling.", "The remaining notes are on the crystal's structure and ground state.", "r²SCAN can choose the wrong magnetic order in a metal."], "structure": {"origin_choice": 2, "cell": {"a": 4.433, "c": 9.72}, "sites": [["Gd", "2c", 0.25, 0.25, 0.2494], ["Pd", "2a", 0.75, 0.25, 0], ["Sb", "2b", 0.75, 0.25, 0.5], ["Sb", "2c", 0.25, 0.25, 0.843]], "relaxed_in": "r²SCAN", "starting_structure": "a calculated one from the Open Quantum Materials Database"}, "values": {"is_altermagnet": false, "largest_spin_moment_within_a_sphere_μB": 7.12}, "ground_state": {"method": "r²SCAN", "program": "dft", "energy_above_hull_meV_per_atom": 49, "magnetic_order": "antiferromagnetic"}, "notes_on_the_results": {"notes": ["In the calculated order, spins are parallel out to 4.43 Å, and opposed in all of the Gd–Gd pairs at 5.77 Å and in all at 5.79 Å. The real crystal's pattern can be another.", "It isn't an altermagnet, since an inversion takes one spin's atoms to the other's, which makes the two spins' bands the same at every k-point. None of the orders that were searched is one."]}}